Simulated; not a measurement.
{"formula": "ZrNb6Cl18", "space_group": "R-3", "property": "electric field gradients and quadrupole couplings", "method": {"name": "r²SCAN+rVV10", "program": "dft", "known_error": "In our tests on 74 crystals, 83 quadrupole couplings of various elements lay typically 10% from the measured ones, and within 25% four times in five, though small ones can be far off."}, "notes": ["The gradients are for atoms at rest. Vzz is the tensor's principal value of largest size. A coupling is the size of eQVzz/h, for the isotope's tabulated quadrupole moment Q (Stone, IAEA, INDC(NDS)-0833, 2021). A site's number counts its element's sites in the structure's order."], "caution": "The crystal's structure or ground state is in some doubt; see the notes after the results.", "structure": {"cell": {"a": 9.218, "c": 25.033}, "sites": [["Zr", "3a", 0, 0, 0], ["Nb", "18f", 0.0446, 0.1992, 0.5471], ["Cl", "18f", 0.0313, 0.2344, 0.9432], ["Cl", "18f", 0.0487, 0.2462, 0.1678], ["Cl", "18f", 0.0523, 0.2355, 0.3884]], "relaxed_in": "r²SCAN+rVV10", "starting_structure": "a guess, made by putting other elements into another crystal's structure, and relaxing or resizing it with learned potentials"}, "values": {"sites": {"Zr": {"Vzz_1e21_V_per_m2": -0.59, "asymmetry": 0.0, "isotope": "91Zr", "quadrupole_coupling_size_MHz": 2.51, "highest_NQR_line_MHz": 0.752}, "Nb": {"Vzz_1e21_V_per_m2": -1.55, "asymmetry": 0.03, "isotope": "93Nb", "quadrupole_coupling_size_MHz": 12.0, "highest_NQR_line_MHz": 2.0}, "Cl1": {"Vzz_1e21_V_per_m2": 10.2, "asymmetry": 0.32, "Vzz_axis": "at 25° to its shortest bond (to Zr)", "isotope": "35Cl", "quadrupole_coupling_size_MHz": 20.2, "highest_NQR_line_MHz": 10.3}, "Cl2": {"Vzz_1e21_V_per_m2": -9.39, "asymmetry": 0.44, "Vzz_axis": "at 89° to its shortest bond (to Nb)", "isotope": "35Cl", "quadrupole_coupling_size_MHz": 18.6, "highest_NQR_line_MHz": 9.57}, "Cl3": {"Vzz_1e21_V_per_m2": -9.26, "asymmetry": 0.43, "Vzz_axis": "at 90° to its shortest bond (to Nb)", "isotope": "35Cl", "quadrupole_coupling_size_MHz": 18.3, "highest_NQR_line_MHz": 9.43}}}, "ground_state": {"method": "r²SCAN+rVV10", "program": "dft", "energy_above_hull_meV_per_atom": 0, "magnetic_order": "none"}, "notes_on_the_results": {"notes": ["By Löwdin's projections, Cl1's p orbital along the axis of Vzz holds 1.70 electrons, and the two across it 1.86 each on average; Cl2's p orbital along the axis of Vzz holds 1.87 electrons, and the two across it 1.72 each on average; Cl3's p orbital along the axis of Vzz holds 1.87 electrons, and the two across it 1.71 each on average. These counts move charge from anions to cations, so they compare only between sites with like neighbours, and to about 0.03 electron. In our tests an imbalance of under 0.2 electron followed the gradient poorly.", "The remaining notes are on the crystal's structure and ground state.", "At its size, the gap in r²SCAN+rVV10 is typically 20 to 40% too narrow, by our tests, and can be under half the real one."]}, "run_times": {"this_property": ["r²SCAN+rVV10 single point with electric field gradients (25 atoms, 4×4×4 k-mesh): 20 s on 16 vCPUs (Intel Xeon).", "r²SCAN+rVV10 single point (25 atoms, 4×4×4 k-mesh): 22 s on 16 vCPUs (Intel Xeon).", "Together these used 11 vCPU-minutes."]}}